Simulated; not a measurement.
{"formula": "C24H26Co", "space_group": "P-1", "property": "band gap and magnetic moments under pressure", "method": {"name": "r²SCAN+rVV10, from cells of slightly less and more volume with the shape and atoms relaxed, at 0 K", "program": "dft", "known_error": "In our tests of r²SCAN on nine mostly stiff crystals without moments, the gap's dE/d ln V was on average 1.0 eV from the measured one and its dE/dP 7 meV per GPa, though a soft crystal's error per GPa can be many times that, and those tests say nothing of a magnet's slopes."}, "notes": ["Its molecules, chains or layers are only weakly bound to one another, so the modulus, and any slope per GPa, is rough.", "The remaining notes are on the crystal's structure and ground state.", "Without a U, the gap in r²SCAN+rVV10 of a compound with moments on an open d shell can be several times too narrow.", "r²SCAN+rVV10 can choose the wrong magnetic order, or give one to a crystal that really has none."], "caution": "Some of these results are doubtful; see the notes after them.", "values": {"gap_slope_with_pressure_meV_per_GPa": -152, "gap_slope_with_log_volume_eV": 1.43, "least_direct_gap_slope_with_log_volume_eV": 0.32, "log_moment_slope_with_log_volume": null, "hydrostatic_bulk_modulus_GPa": 9.4}, "structure": {"cell": {"a": 7.341, "b": 7.69, "c": 8.722, "alpha": 82.96, "beta": 69.84, "gamma": 85.72}, "sites": [["Co", "1a", 0, 0, 0], ["C", "2i", 0.0346, 0.7436, 0.3194], ["C", "2i", 0.0426, 0.281, 0.932], ["C", "2i", 0.0431, 0.7729, 0.8941], ["C", "2i", 0.0813, 0.7746, 0.1477], ["C", "2i", 0.1345, 0.3442, 0.5939], ["C", "2i", 0.1645, 0.8038, 0.4005], ["C", "2i", 0.2176, 0.364, 0.8398], ["C", "2i", 0.2249, 0.8492, 0.865], ["C", "2i", 0.2399, 0.8647, 0.0216], ["C", "2i", 0.2577, 0.3956, 0.6719], ["C", "2i", 0.3501, 0.4134, 0.923], ["C", "2i", 0.3685, 0.9104, 0.7025], ["H", "2i", 0.0138, 0.2538, 0.1992], ["H", "2i", 0.118, 0.7561, 0.5305], ["H", "2i", 0.1658, 0.9474, 0.3895], ["H", "2i", 0.172, 0.3754, 0.462], ["H", "2i", 0.2758, 0.5001, 0.0178], ["H", "2i", 0.3152, 0.7575, 0.3443], ["H", "2i", 0.2968, 0.975, 0.619], ["H", "2i", 0.3582, 0.9231, 0.0415], ["H", "2i", 0.3882, 0.4642, 0.5986], ["H", "2i", 0.4022, 0.2975, 0.9844], ["H", "2i", 0.4649, 0.0041, 0.7161], ["H", "2i", 0.4767, 0.48, 0.8359], ["H", "2i", 0.4582, 0.8005, 0.6437]], "relaxed_in": "r²SCAN+rVV10", "starting_structure": "a measured one from the Crystallography Open Database"}, "ground_state": {"method": "r²SCAN+rVV10", "program": "dft", "energy_above_hull_meV_per_atom": 123, "band_gap_eV": 1.36, "magnetic_order": "ferromagnetic", "kind_of_order_is_decided_in_this_method": false}, "notes_on_the_results": {"notes": ["With 2% less and more volume (steps of 0.02 in ln V), and the shape and atoms relaxed, in the same magnetic order, the pressure changes by +0.21 and −0.17 GPa, which is a bulk modulus of 9.4 GPa. Each 1% of volume changes a by 0.29%, b by 0.39% and c by 0.40%, and the angles too.", "The r²SCAN+rVV10 gap changes by −29 meV when squeezed and by +28 meV when stretched, so dE/d ln V is 1.43 eV and dE/dP is −152.1 meV per GPa.", "The least direct gap changes by −6 meV when squeezed and by +7 meV when stretched, so its dE/d ln V is 0.32 eV and its dE/dP is −34.0 meV per GPa.", "The moments are too weak for a slope, at 0.026 μB per atom. From the squeezed cell to the stretched one, the integral of the spin density's size is 0.026, 0.026 and 0.026 μB per atom.", "A slope of under 1 eV in the volume is within the method's error, so even its sign is unsure.", "The remaining notes are on the crystal's structure and ground state.", "Its volume ends 5% smaller than in the measured structure from which it began. The calculation leaves out thermal and zero-point expansion.", "The magnetic order is undecided, since the lowest states are too close to rank with confidence. The spins lie 7.3 Å or more apart and hardly couple, so they would be paramagnetic at all but the lowest temperatures.", "The gap depends on the order: in r²SCAN+rVV10 and on the same k-points, another state, with opposed spins and no net moment, has a gap that is 0.08 eV wider."]}, "run_times": {"this_property": ["r²SCAN+rVV10 relaxation in a fixed cell, 11 runs (51 atoms, 96 k-points, spin-polarised): from 46 s (1 step) to 3.4 min (10 steps) on 16 vCPUs, summing to 26 min.", "r²SCAN+rVV10 single point with band energies, 3 runs (51 atoms, 96 k-points, spin-polarised): from 47 s to 74 s (both of those: bands at 55 k-points) on 16 vCPUs (Intel Xeon), summing to 3.2 min.", "Together these used 7.7 vCPU-hours."]}}